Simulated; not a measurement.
{"formula": "AlNbO4", "space_group": "C2/m", "property": "pair of antisites", "of": {"defect": "Al and Nb on each other's sites", "charge": 0}, "method": {"name": "r²SCAN supercell, relaxed in a fixed cell", "program": "dft", "known_error": "It wasn't checked against measurement; in seven tests a larger cell changed it by up to 0.34 eV, and may change it by more where the two atoms aren't neighbours or leave their sites."}, "notes": ["Two nearby atoms of unlike elements, from among Al and Nb, were exchanged in a supercell of 108 atoms that repeats every 11.3 Å, and all atoms were relaxed in the fixed cell.", "Only the neutral defect was calculated, though in a crystal with a gap a charged one may cost less.", "The remaining notes are on the crystal's structure and ground state.", "In a wide-gap oxide of Ti, V, Nb, Ta, Mo or W, the gap in r²SCAN is typically 0 to 15% below the measured edge of absorption, by our tests."], "structure": {"cell": {"a": 12.135, "b": 3.766, "c": 6.482, "beta": 107.76}, "sites": [["Al", "4i", 0.2021, 0, 0.3235], ["Nb", "4i", 0.1047, 0, 0.7369], ["O", "4i", 0.0572, 0, 0.3624], ["O", "4i", 0.1409, 0, 0.0265], ["O", "4i", 0.2631, 0, 0.6417], ["O", "4i", 0.3576, 0, 0.2965]], "relaxed_in": "r²SCAN", "starting_structure": "a calculated one from the Materials Project"}, "values": {"energy_to_exchange_two_nearby_atoms_eV": 2.29}, "ground_state": {"method": "r²SCAN", "program": "dft", "energy_above_hull_meV_per_atom": 0, "magnetic_order": "none"}, "notes_on_the_results": {"notes": ["The cheapest pair is Al–Nb (3.12 Å), whose exchange takes 2.29 eV.", "The mean distance to the atoms that were nearest to each site goes from 1.91 to 1.98 Å with Nb on Al's site and from 1.90 to 1.84 Å with Al on Nb's site.", "The crystal's gap in r²SCAN is 4.04 eV, and the swap leaves 4.0 electrons in it, about 1.2 eV above the valence band, and 2.0 empty states in it, about 3.7 eV above the valence band. Further empty levels lie down to about 0.2 eV under the conduction band, and further filled levels lie up to about 0.2 eV above the valence band.", "A learned potential (PET-OMat) gave DFT its first guesses, and found no other low minimum by pushing the atoms around this pair, leaving aside any in which it goes back. Also relaxed: Al–Nb (3.24 Å), 0.36 eV higher."]}, "run_times": {"this_property": ["The learned potential PET-OMat, relaxations of a supercell with an antisite pair (108 atoms, 2 defect positions): 75 s on 16 vCPUs (AMD EPYC).", "r²SCAN relaxation in a fixed cell, 3 runs (108 atoms, 6 k-points): from 2.4 min (5 steps) to 4.4 min (7 steps) on 16 vCPUs, summing to 11 min.", "r²SCAN single point, 5 runs (108 atoms): from 60 s (16 k-points) to 2.9 min (6 k-points, spin-polarised) on 16 vCPUs (AMD EPYC), summing to 10 min.", "r²SCAN single point, 2 runs (12 atoms): 4 s (144 k-points) and 5 s (54 k-points) on 4 vCPUs (AMD EPYC).", "Together these used 6.1 vCPU-hours.", "Its runs, timed or not, include those on the perfect crystal."]}}